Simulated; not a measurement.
{"material": "amorphous Ga₀.₆Nb₀.₄O₁.₉ on GaN", "family": "amorphous insulators on GaN and silicon carbide", "design": {"channel": "GaN", "host": "Ga", "guest": "Nb", "share": 0.4, "nitrogen": 0}, "what": "one periodic stack of amorphous Ga₀.₆Nb₀.₄O₁.₉ and GaN(0001), with two interfaces", "formula": "Ga144Nb16H18N120O85", "method": "Quenched from the melt with the learned potential PET-MAD, and partly relaxed in r²SCAN with the channel's inner planes held. The barriers use this stack's line-up, HSE06 edges for the channel, and dielectric-dependent PBE0 edges for the vibrating glass. The channel is two mirrored halves, whose backs are capped with hydrogen and face each other across a gap.", "check_against_measurements": {"summary": "Barriers for holes were compared with 18 photoemission values from three groups, mostly of simple oxides on GaN. A change of insulator within one group's values was 0.63 eV off, against 1.03 eV for predicting no change, but among the metal oxides alone it was hardly better than predicting no change. Barriers for electrons failed the same check (1.6 eV off, no better than no change), and oxynitrides, the interface's own dipole and the other properties are unchecked.", "properties": {"barrier for holes": {"bar": "missed, with an error in a change of 0.63 eV, where 0.5 was allowed and predicting no change gives 1.03", "least_change_taken_as_resolved": "0.65 eV"}}, "failed": {"barrier for electrons": "an error in a change of 1.63 eV, against a bar of 0.50 and 1.60 for predicting no change"}}, "known_limit": "Against 12 measured cases on GaN and SiC, ten of this method's conduction edges were within about 0.8 eV, as often high as low. MgO's was about 3 eV too low, and that of an oxide of Al and Ti 1.5 eV too high. So a change in the barrier for electrons between insulators was no better than predicting none.", "caveats": ["By our own rule, a cell is partly crystallised if its cations' strongest Bragg peak is over half a perfect crystal's. Glassy ones have 0.15 to 0.4 of it, and some lie between.", "The hybrid's gaps of these glasses can miss those of real films by about 2 eV either way. Silica's is 9.9 eV against a measured 8.9 (Afanas'ev and Stesmans, 2000), and MgO's barriers on GaN are 2.3 eV for holes and 0.1 for electrons, against a measured 1.2 and 2.8 (Supardan and colleagues, 2019)."], "against_photoemission": "This very pair wasn't compared. In the check's Ga₂O₃ on GaN, the insulator's conduction edge over the channel's valence edge is 0.38 eV below one group's measured value, and the barrier for holes is within 0.1 eV of one group's measured value. This design may miss by another amount.", "quench_ps": 13.8, "partly_crystallised": false, "strongest_bragg_peak_of_the_cations": 0.291, "barriers_ev": {"electrons": 0.906, "holes": 1.615}, "r2scan_gap_at_one_k_point_ev": 1.926, "largest_force_left_ev_angstrom": 0.117, "structure_from_learned_potential": {"lattice_angstrom": [[9.567, 5.524, 0.0], [-9.567, 5.524, 0.0], [0.0, 0.0, 49.004]], "sites_fractional": [["Ga", 0.0092, 0.5041, 0.5722], ["Ga", 0.1715, 0.8373, 0.5737], ["Ga", 0.0012, 0.004, 0.5716], ["Ga", 0.1674, 0.3333, 0.5738], ["Ga", 0.3407, 0.6705, 0.5724], ["Ga", 0.3351, 0.1735, 0.5724], ["Ga", 0.5044, 0.5024, 0.5709], ["Ga", 0.6725, 0.8366, 0.5707], ["Ga", 0.4982, 0.0008, 0.5713], ["Ga", 0.6698, 0.3332, 0.572], ["Ga", 0.8382, 0.6673, 0.5718], ["Ga", 0.8316, 0.1673, 0.5721], ["N", 0.1748, 0.6731, 0.5593], ["N", 0.3327, 0.0051, 0.5596], ["N", 0.1687, 0.1704, 0.5592], ["N", 0.3344, 0.4995, 0.5597], ["N", 0.5042, 0.8361, 0.5591], ["N", 0.5039, 0.3358, 0.559], ["N", 0.6724, 0.6687, 0.5588], ["N", 0.8351, 0.0035, 0.5585], ["N", 0.6661, 0.1664, 0.5587], ["N", 0.8383, 0.4992, 0.5595], ["N", 0.0042, 0.8372, 0.5599], ["N", 0.0013, 0.3332, 0.5601], ["Ga", 0.168, 0.6681, 0.5196], ["Ga", 0.3327, 0.0006, 0.5197], ["Ga", 0.167, 0.1675, 0.5196], ["Ga", 0.3328, 0.4995, 0.5197], ["Ga", 0.5002, 0.8335, 0.5193], ["Ga", 0.5004, 0.3333, 0.5194], ["Ga", 0.6677, 0.6668, 0.5191], ["Ga", 0.8337, 0.0007, 0.5191], ["Ga", 0.6667, 0.1666, 0.5193], ["Ga", 0.8339, 0.4994, 0.5196], ["Ga", 0.001, 0.834, 0.5199], ["Ga", 0.0004, 0.3331, 0.5199], ["N", 0.0, 0.5, 0.5065], ["N", 0.1667, 0.8333, 0.5065], ["N", 0.0, 0.0, 0.5065], ["N", 0.1667, 0.3333, 0.5065], ["N", 0.3333, 0.6667, 0.5065], ["N", 0.3333, 0.1667, 0.5065], ["N", 0.5, 0.5, 0.5065], ["N", 0.6667, 0.8333, 0.5065], ["N", 0.5, 0.0, 0.5065], ["N", 0.6667, 0.3333, 0.5065], ["N", 0.8333, 0.6667, 0.5065], ["N", 0.8333, 0.1667, 0.5065], ["Ga", 0.0, 0.5, 0.4666], ["Ga", 0.1667, 0.8333, 0.4666], ["Ga", 0.0, 0.0, 0.4666], ["Ga", 0.1667, 0.3333, 0.4666], ["Ga", 0.3333, 0.6667, 0.4666], ["Ga", 0.3333, 0.1667, 0.4666], ["Ga", 0.5, 0.5, 0.4666], ["Ga", 0.6667, 0.8333, 0.4666], ["Ga", 0.5, 0.0, 0.4666], ["Ga", 0.6667, 0.3333, 0.4666], ["Ga", 0.8333, 0.6667, 0.4666], ["Ga", 0.8333, 0.1667, 0.4666], ["N", 0.1667, 0.6667, 0.4535], ["N", 0.3333, 1.0, 0.4535], ["N", 0.1667, 0.1667, 0.4535], ["N", 0.3333, 0.5, 0.4535], ["N", 0.5, 0.8333, 0.4535], ["N", 0.5, 0.3333, 0.4535], ["N", 0.6667, 0.6667, 0.4535], ["N", 0.8333, 1.0, 0.4535], ["N", 0.6667, 0.1667, 0.4535], ["N", 0.8333, 0.5, 0.4535], ["N", 0.0, 0.8333, 0.4535], ["N", 1.0, 0.3333, 0.4535], ["Ga", 0.1667, 0.6667, 0.4136], ["Ga", 0.3333, 1.0, 0.4136], ["Ga", 0.1667, 0.1667, 0.4136], ["Ga", 0.3333, 0.5, 0.4136], ["Ga", 0.5, 0.8333, 0.4136], ["Ga", 0.5, 0.3333, 0.4136], ["Ga", 0.6667, 0.6667, 0.4136], ["Ga", 0.8333, 1.0, 0.4136], ["Ga", 0.6667, 0.1667, 0.4136], ["Ga", 0.8333, 0.5, 0.4136], ["Ga", 0.0, 0.8333, 0.4136], ["Ga", 1.0, 0.3333, 0.4136], ["N", 0.0, 0.5, 0.4005], ["N", 0.1667, 0.8333, 0.4005], ["N", 0.0, 0.0, 0.4005], ["N", 0.1667, 0.3333, 0.4005], ["N", 0.3333, 0.6667, 0.4005], ["N", 0.3333, 0.1667, 0.4005], ["N", 0.5, 0.5, 0.4005], ["N", 0.6667, 0.8333, 0.4005], ["N", 0.5, 0.0, 0.4005], ["N", 0.6667, 0.3333, 0.4005], ["N", 0.8333, 0.6667, 0.4005], ["N", 0.8333, 0.1667, 0.4005], ["Ga", 0.0, 0.5, 0.3606], ["Ga", 0.1667, 0.8333, 0.3606], ["Ga", 0.0, 0.0, 0.3606], ["Ga", 0.1667, 0.3333, 0.3606], ["Ga", 0.3333, 0.6667, 0.3606], ["Ga", 0.3333, 0.1667, 0.3606], ["Ga", 0.5, 0.5, 0.3606], ["Ga", 0.6667, 0.8333, 0.3606], ["Ga", 0.5, 0.0, 0.3606], ["Ga", 0.6667, 0.3333, 0.3606], ["Ga", 0.8333, 0.6667, 0.3606], ["Ga", 0.8333, 0.1667, 0.3606], ["N", 0.1667, 0.6667, 0.3475], ["N", 0.3333, 1.0, 0.3475], ["N", 0.1667, 0.1667, 0.3475], ["N", 0.3333, 0.5, 0.3475], ["N", 0.5, 0.8333, 0.3475], ["N", 0.5, 0.3333, 0.3475], ["N", 0.6667, 0.6667, 0.3475], ["N", 0.8333, 1.0, 0.3475], ["N", 0.6667, 0.1667, 0.3475], ["N", 0.8333, 0.5, 0.3475], ["N", 0.0, 0.8333, 0.3475], ["N", 1.0, 0.3333, 0.3475], ["H", 0.3333, 1.0, 0.3267], ["H", 0.1667, 0.1667, 0.3267], ["H", 0.3333, 0.5, 0.3267], ["H", 0.5, 0.8333, 0.3267], ["H", 0.6667, 0.6667, 0.3267], ["H", 0.6667, 0.1667, 0.3267], ["H", 0.8333, 0.5, 0.3267], ["H", 0.0, 0.8333, 0.3267], ["H", 1.0, 0.3333, 0.3267], ["Ga", 0.9969, 0.502, 0.9996], ["Ga", 0.1704, 0.8376, 0.0016], ["Ga", 0.0044, 0.004, 0.0001], ["Ga", 0.167, 0.3366, 0.9983], ["Ga", 0.3352, 0.666, 0.0011], ["Ga", 0.3359, 0.1727, 0.9994], ["Ga", 0.5004, 0.5022, 0.0023], ["Ga", 0.6688, 0.831, 0.0008], ["Ga", 0.505, 0.0017, 0.9982], ["Ga", 0.6664, 0.3397, 0.9974], ["Ga", 0.8347, 0.6715, 0.9983], ["Ga", 0.8357, 0.1719, 0.9996], ["N", 0.166, 0.6666, 0.0129], ["N", 0.3403, 0.0065, 0.0126], ["N", 0.168, 0.1701, 0.0127], ["N", 0.3313, 0.4999, 0.0138], ["N", 0.5033, 0.835, 0.013], ["N", 0.5011, 0.3343, 0.0134], ["N", 0.6696, 0.6666, 0.0141], ["N", 0.8364, 0.0043, 0.0125], ["N", 0.6676, 0.1717, 0.0115], ["N", 0.8326, 0.5042, 0.0125], ["N", 0.0018, 0.8363, 0.0129], ["N", 0.0001, 0.3371, 0.013], ["Ga", 0.1662, 0.6659, 0.0529], ["Ga", 0.3353, 0.0019, 0.0526], ["Ga", 0.1671, 0.1675, 0.0525], ["Ga", 0.3324, 0.4994, 0.0531], ["Ga", 0.5008, 0.8341, 0.0528], ["Ga", 0.5006, 0.3328, 0.0528], ["Ga", 0.6676, 0.6665, 0.0533], ["Ga", 0.8341, 0.0011, 0.0526], ["Ga", 0.6667, 0.1678, 0.0519], ["Ga", 0.8328, 0.5004, 0.0522], ["Ga", 0.9995, 0.8331, 0.0528], ["Ga", 0.0003, 0.334, 0.0525], ["N", 0.0, 0.5, 0.0661], ["N", 0.1667, 0.8333, 0.0661], ["N", 0.0, 0.0, 0.0661], ["N", 0.1667, 0.3333, 0.0661], ["N", 0.3333, 0.6667, 0.0661], ["N", 0.3333, 0.1667, 0.0661], ["N", 0.5, 0.5, 0.0661], ["N", 0.6667, 0.8333, 0.0661], ["N", 0.5, 0.0, 0.0661], ["N", 0.6667, 0.3333, 0.0661], ["N", 0.8333, 0.6667, 0.0661], ["N", 0.8333, 0.1667, 0.0661], ["Ga", 0.0, 0.5, 0.106], ["Ga", 0.1667, 0.8333, 0.106], ["Ga", 0.0, 0.0, 0.106], ["Ga", 0.1667, 0.3333, 0.106], ["Ga", 0.3333, 0.6667, 0.106], ["Ga", 0.3333, 0.1667, 0.106], ["Ga", 0.5, 0.5, 0.106], ["Ga", 0.6667, 0.8333, 0.106], ["Ga", 0.5, 0.0, 0.106], ["Ga", 0.6667, 0.3333, 0.106], ["Ga", 0.8333, 0.6667, 0.106], ["Ga", 0.8333, 0.1667, 0.106], ["N", 0.1667, 0.6667, 0.1191], ["N", 0.3333, 1.0, 0.1191], ["N", 0.1667, 0.1667, 0.1191], ["N", 0.3333, 0.5, 0.1191], ["N", 0.5, 0.8333, 0.1191], ["N", 0.5, 0.3333, 0.1191], ["N", 0.6667, 0.6667, 0.1191], ["N", 0.8333, 1.0, 0.1191], ["N", 0.6667, 0.1667, 0.1191], ["N", 0.8333, 0.5, 0.1191], ["N", 0.0, 0.8333, 0.1191], ["N", 1.0, 0.3333, 0.1191], ["Ga", 0.1667, 0.6667, 0.159], ["Ga", 0.3333, 1.0, 0.159], ["Ga", 0.1667, 0.1667, 0.159], ["Ga", 0.3333, 0.5, 0.159], ["Ga", 0.5, 0.8333, 0.159], ["Ga", 0.5, 0.3333, 0.159], ["Ga", 0.6667, 0.6667, 0.159], ["Ga", 0.8333, 1.0, 0.159], ["Ga", 0.6667, 0.1667, 0.159], ["Ga", 0.8333, 0.5, 0.159], ["Ga", 0.0, 0.8333, 0.159], ["Ga", 1.0, 0.3333, 0.159], ["N", 0.0, 0.5, 0.1721], ["N", 0.1667, 0.8333, 0.1721], ["N", 0.0, 0.0, 0.1721], ["N", 0.1667, 0.3333, 0.1721], ["N", 0.3333, 0.6667, 0.1721], ["N", 0.3333, 0.1667, 0.1721], ["N", 0.5, 0.5, 0.1721], ["N", 0.6667, 0.8333, 0.1721], ["N", 0.5, 0.0, 0.1721], ["N", 0.6667, 0.3333, 0.1721], ["N", 0.8333, 0.6667, 0.1721], ["N", 0.8333, 0.1667, 0.1721], ["Ga", 0.0, 0.5, 0.212], ["Ga", 0.1667, 0.8333, 0.212], ["Ga", 0.0, 0.0, 0.212], ["Ga", 0.1667, 0.3333, 0.212], ["Ga", 0.3333, 0.6667, 0.212], ["Ga", 0.3333, 0.1667, 0.212], ["Ga", 0.5, 0.5, 0.212], ["Ga", 0.6667, 0.8333, 0.212], ["Ga", 0.5, 0.0, 0.212], ["Ga", 0.6667, 0.3333, 0.212], ["Ga", 0.8333, 0.6667, 0.212], ["Ga", 0.8333, 0.1667, 0.212], ["N", 0.1667, 0.6667, 0.2251], ["N", 0.3333, 1.0, 0.2251], ["N", 0.1667, 0.1667, 0.2251], ["N", 0.3333, 0.5, 0.2251], ["N", 0.5, 0.8333, 0.2251], ["N", 0.5, 0.3333, 0.2251], ["N", 0.6667, 0.6667, 0.2251], ["N", 0.8333, 1.0, 0.2251], ["N", 0.6667, 0.1667, 0.2251], ["N", 0.8333, 0.5, 0.2251], ["N", 0.0, 0.8333, 0.2251], ["N", 1.0, 0.3333, 0.2251], ["H", 0.3333, 1.0, 0.2459], ["H", 0.1667, 0.1667, 0.2459], ["H", 0.3333, 0.5, 0.2459], ["H", 0.5, 0.8333, 0.2459], ["H", 0.6667, 0.6667, 0.2459], ["H", 0.6667, 0.1667, 0.2459], ["H", 0.8333, 0.5, 0.2459], ["H", 0.0, 0.8333, 0.2459], ["H", 1.0, 0.3333, 0.2459], ["O", 0.1916, 0.2781, 0.6636], ["O", 0.1306, 0.5125, 0.7056], ["O", 0.5959, 0.3911, 0.7598], ["O", 0.4104, 0.4217, 0.8388], ["O", 0.1237, 0.0096, 0.7043], ["Nb", 0.2487, 0.2109, 0.841], ["O", 0.518, 0.9815, 0.9603], ["Ga", 0.1636, 0.3069, 0.9027], ["O", 0.48, 0.9968, 0.6087], ["O", 0.6013, 0.5198, 0.7112], ["O", 0.6461, 0.5284, 0.9191], ["O", 0.1132, 0.1276, 0.9112], ["Ga", 0.195, 0.0845, 0.9389], ["Nb", 0.4783, 0.3938, 0.9365], ["O", 0.7642, 0.962, 0.7025], ["O", 0.7847, 0.9718, 0.9228], ["O", 0.1381, 0.9319, 0.7557], ["Ga", 0.8172, 0.9993, 0.6274], ["O", 0.0646, 0.2059, 0.7146], ["O", 0.9941, 0.0745, 0.7618], ["O", 0.6472, 0.3078, 0.6095], ["O", 0.4459, 0.7238, 0.6916], ["Nb", 0.9562, 0.444, 0.6834], ["O", 0.3493, 0.4043, 0.9142], ["O", 0.9362, 0.7341, 0.7127], ["O", 0.6648, 0.9881, 0.6497], ["O", 0.208, 0.8607, 0.9648], ["O", 0.3999, 0.1876, 0.8261], ["O", 0.6221, 0.3545, 0.8697], ["O", 0.2298, 0.5904, 0.8717], ["Ga", 0.92, 0.1097, 0.6895], ["Nb", 0.8562, 0.8704, 0.9395], ["Ga", 0.5146, 0.3453, 0.6244], ["O", 0.9437, 0.2522, 0.8082], ["Ga", 0.4236, 0.2012, 0.6753], ["O", 0.8799, 0.4915, 0.6532], ["O", 0.1144, 0.3853, 0.762], ["Ga", 0.1626, 0.9002, 0.6824], ["O", 0.9629, 0.481, 0.9615], ["O", 0.0632, 0.5343, 0.6087], ["Nb", 0.0627, 0.581, 0.8891], ["O", 0.1626, 0.1986, 0.809], ["Ga", 0.208, 0.5155, 0.6282], ["O", 0.6519, 0.1372, 0.9126], ["Nb", 0.135, 0.0935, 0.7382], ["O", 0.3484, 0.4509, 0.7115], ["Ga", 0.1677, 0.3915, 0.7252], ["O", 0.9932, 0.0374, 0.6081], ["O", 0.9293, 0.8286, 0.9083], ["Nb", 0.0679, 0.7564, 0.7409], ["Ga", 0.338, 0.969, 0.6338], ["O", 0.143, 0.3334, 0.9618], ["Nb", 0.4652, 0.5382, 0.6808], ["O", 0.0452, 0.3762, 0.9099], ["Ga", 0.7797, 0.5705, 0.72], ["O", 0.0213, 0.9932, 0.961], ["O", 0.5356, 0.5134, 0.6088], ["Ga", 0.6232, 0.8686, 0.6795], ["O", 0.1883, 0.3255, 0.8628], ["O", 0.4476, 0.0557, 0.8674], ["O", 0.1402, 0.6665, 0.7617], ["O", 0.1654, 0.3374, 0.6124], ["Ga", 0.2716, 0.7077, 0.6862], ["O", 0.7107, 0.8191, 0.9653], ["O", 0.688, 0.3555, 0.8144], ["O", 0.3714, 0.6585, 0.6098], ["Nb", 0.1501, 0.166, 0.6365], ["Ga", 0.0979, 0.9154, 0.8893], ["O", 0.9525, 0.4473, 0.8554], ["Ga", 0.6895, 0.0481, 0.9406], ["O", 0.8724, 0.5187, 0.9067], ["O", 0.2401, 0.9706, 0.9161], ["O", 0.9187, 0.4756, 0.7948], ["O", 0.1438, 0.5902, 0.6575], ["O", 0.1902, 0.7849, 0.7102], ["Ga", 0.0008, 0.3457, 0.9468], ["O", 0.7968, 0.1442, 0.6095], ["O", 0.354, 0.5268, 0.6526], ["Nb", 0.4662, 0.0695, 0.9054], ["O", 0.2039, 0.5243, 0.8129], ["Ga", 0.4661, 0.3541, 0.7315], ["O", 0.6883, 0.8284, 0.6085], ["O", 0.4578, 0.2264, 0.9157], ["O", 0.8584, 0.6853, 0.9602], ["O", 0.8353, 0.444, 0.7093], ["Nb", 0.8616, 0.3384, 0.8261], ["Ga", 0.0523, 0.2235, 0.7844], ["Nb", 0.7322, 0.4923, 0.7851], ["O", 0.4816, 0.6729, 0.839], ["O", 0.3337, 0.2108, 0.6101], ["O", 0.3354, 0.2022, 0.9617], ["O", 0.6198, 0.7046, 0.6609], ["Ga", 0.5387, 0.6705, 0.6252], ["O", 0.3396, 0.6813, 0.9635], ["Ga", 0.0983, 0.5193, 0.7832], ["O", 0.1574, 0.0441, 0.8601], ["Nb", 0.3026, 0.797, 0.9431], ["O", 0.8615, 0.6143, 0.757], ["O", 0.2894, 0.2592, 0.7492], ["Nb", 0.0061, 0.6566, 0.6323], ["Nb", 0.5589, 0.2158, 0.8453], ["O", 0.4895, 0.3843, 0.6609], ["O", 0.4298, 0.2029, 0.7109], ["O", 0.4848, 0.5007, 0.9655], ["Ga", 0.8235, 0.5165, 0.9449], ["O", 0.6597, 0.374, 0.9604], ["O", 0.882, 0.6603, 0.608], ["Nb", 0.3003, 0.5278, 0.8442], ["O", 0.9566, 0.0596, 0.6551], ["O", 0.3122, 0.876, 0.6666], ["Ga", 0.5916, 0.5881, 0.8375], ["O", 0.182, 0.8365, 0.6119], ["O", 0.2485, 0.0673, 0.6546], ["Ga", 0.6391, 0.1277, 0.6288], ["O", 0.4205, 0.8775, 0.9125], ["O", 0.5084, 0.1477, 0.6498], ["O", 0.7355, 0.6362, 0.8595], ["O", 0.7043, 0.1715, 0.8393], ["O", 0.8372, 0.1834, 0.9612], ["O", 0.6716, 0.5967, 0.8026], ["O", 0.0834, 0.7438, 0.8756], ["Ga", 0.7318, 0.5313, 0.8873], ["O", 0.9025, 0.2636, 0.6771], ["O", 0.1531, 0.6578, 0.9218], ["O", 0.027, 0.7828, 0.6585]]}, "structure_after_r2scan": {"lattice_angstrom": [[9.567, 5.524, 0.0], [-9.567, 5.524, 0.0], [0.0, 0.0, 49.004]], "sites_fractional": [["Ga", 0.0079, 0.5017, 0.5723], ["Ga", 0.1696, 0.8343, 0.5739], ["Ga", 0.9994, 0.0015, 0.5715], ["Ga", 0.1661, 0.3309, 0.5739], ["Ga", 0.3391, 0.668, 0.5729], ["Ga", 0.3336, 0.171, 0.5727], ["Ga", 0.5033, 0.4999, 0.5714], ["Ga", 0.6706, 0.8335, 0.5712], ["Ga", 0.4968, 0.9982, 0.5714], ["Ga", 0.6681, 0.3307, 0.5726], ["Ga", 0.8368, 0.6649, 0.5721], ["Ga", 0.83, 0.1646, 0.5725], ["N", 0.1737, 0.6707, 0.5595], ["N", 0.3313, 0.0027, 0.5598], ["N", 0.1674, 0.1682, 0.5593], ["N", 0.3336, 0.4976, 0.5599], ["N", 0.5027, 0.8333, 0.5593], ["N", 0.5025, 0.3336, 0.5593], ["N", 0.6709, 0.6662, 0.559], ["N", 0.8331, 0.0008, 0.5586], ["N", 0.6651, 0.1645, 0.559], ["N", 0.837, 0.4969, 0.5598], ["N", 0.0028, 0.8347, 0.56], ["N", 0.9999, 0.3308, 0.5603], ["Ga", 0.168, 0.6678, 0.5198], ["Ga", 0.3324, 0.0003, 0.5198], ["Ga", 0.1671, 0.1675, 0.5196], ["Ga", 0.3328, 0.4994, 0.5199], ["Ga", 0.5001, 0.8331, 0.5195], ["Ga", 0.5003, 0.3331, 0.5195], ["Ga", 0.6675, 0.6666, 0.5193], ["Ga", 0.8332, 0.0004, 0.5192], ["Ga", 0.6666, 0.1666, 0.5194], ["Ga", 0.8337, 0.4992, 0.5198], ["Ga", 0.0009, 0.8337, 0.5199], ["Ga", 0.0001, 0.3328, 0.52], ["N", 0.0, 0.5, 0.5065], ["N", 0.1667, 0.8333, 0.5065], ["N", 0.0, 0.0, 0.5065], ["N", 0.1667, 0.3333, 0.5065], ["N", 0.3333, 0.6667, 0.5065], ["N", 0.3333, 0.1667, 0.5065], ["N", 0.5, 0.5, 0.5065], ["N", 0.6667, 0.8333, 0.5065], ["N", 0.5, 0.0, 0.5065], ["N", 0.6667, 0.3333, 0.5065], ["N", 0.8333, 0.6667, 0.5065], ["N", 0.8333, 0.1667, 0.5065], ["Ga", 0.0, 0.5, 0.4666], ["Ga", 0.1667, 0.8333, 0.4666], ["Ga", 0.0, 0.0, 0.4666], ["Ga", 0.1667, 0.3333, 0.4666], ["Ga", 0.3333, 0.6667, 0.4666], ["Ga", 0.3333, 0.1667, 0.4666], ["Ga", 0.5, 0.5, 0.4666], ["Ga", 0.6667, 0.8333, 0.4666], ["Ga", 0.5, 0.0, 0.4666], ["Ga", 0.6667, 0.3333, 0.4666], ["Ga", 0.8333, 0.6667, 0.4666], ["Ga", 0.8333, 0.1667, 0.4666], ["N", 0.1667, 0.6667, 0.4535], ["N", 0.3333, 1.0, 0.4535], ["N", 0.1667, 0.1667, 0.4535], ["N", 0.3333, 0.5, 0.4535], ["N", 0.5, 0.8333, 0.4535], ["N", 0.5, 0.3333, 0.4535], ["N", 0.6667, 0.6667, 0.4535], ["N", 0.8333, 1.0, 0.4535], ["N", 0.6667, 0.1667, 0.4535], ["N", 0.8333, 0.5, 0.4535], ["N", 0.0, 0.8333, 0.4535], ["N", 1.0, 0.3333, 0.4535], ["Ga", 0.1667, 0.6667, 0.4136], ["Ga", 0.3333, 1.0, 0.4136], ["Ga", 0.1667, 0.1667, 0.4136], ["Ga", 0.3333, 0.5, 0.4136], ["Ga", 0.5, 0.8333, 0.4136], ["Ga", 0.5, 0.3333, 0.4136], ["Ga", 0.6667, 0.6667, 0.4136], ["Ga", 0.8333, 1.0, 0.4136], ["Ga", 0.6667, 0.1667, 0.4136], ["Ga", 0.8333, 0.5, 0.4136], ["Ga", 0.0, 0.8333, 0.4136], ["Ga", 1.0, 0.3333, 0.4136], ["N", 0.0, 0.5, 0.4005], ["N", 0.1667, 0.8333, 0.4005], ["N", 0.0, 0.0, 0.4005], ["N", 0.1667, 0.3333, 0.4005], ["N", 0.3333, 0.6667, 0.4005], ["N", 0.3333, 0.1667, 0.4005], ["N", 0.5, 0.5, 0.4005], ["N", 0.6667, 0.8333, 0.4005], ["N", 0.5, 0.0, 0.4005], ["N", 0.6667, 0.3333, 0.4005], ["N", 0.8333, 0.6667, 0.4005], ["N", 0.8333, 0.1667, 0.4005], ["Ga", 0.0, 0.5, 0.3606], ["Ga", 0.1667, 0.8333, 0.3606], ["Ga", 0.0, 0.0, 0.3606], ["Ga", 0.1667, 0.3333, 0.3606], ["Ga", 0.3333, 0.6667, 0.3606], ["Ga", 0.3333, 0.1667, 0.3606], ["Ga", 0.5, 0.5, 0.3606], ["Ga", 0.6667, 0.8333, 0.3606], ["Ga", 0.5, 0.0, 0.3606], ["Ga", 0.6667, 0.3333, 0.3606], ["Ga", 0.8333, 0.6667, 0.3606], ["Ga", 0.8333, 0.1667, 0.3606], ["N", 0.1667, 0.6667, 0.3475], ["N", 0.3333, 1.0, 0.3475], ["N", 0.1667, 0.1667, 0.3475], ["N", 0.3333, 0.5, 0.3475], ["N", 0.5, 0.8333, 0.3475], ["N", 0.5, 0.3333, 0.3475], ["N", 0.6667, 0.6667, 0.3475], ["N", 0.8333, 1.0, 0.3475], ["N", 0.6667, 0.1667, 0.3475], ["N", 0.8333, 0.5, 0.3475], ["N", 0.0, 0.8333, 0.3475], ["N", 1.0, 0.3333, 0.3475], ["H", 0.3333, 1.0, 0.3267], ["H", 0.1667, 0.1667, 0.3267], ["H", 0.3333, 0.5, 0.3267], ["H", 0.5, 0.8333, 0.3267], ["H", 0.6667, 0.6667, 0.3267], ["H", 0.6667, 0.1667, 0.3267], ["H", 0.8333, 0.5, 0.3267], ["H", 0.0, 0.8333, 0.3267], ["H", 1.0, 0.3333, 0.3267], ["Ga", 0.993, 0.4972, 0.9996], ["Ga", 0.1675, 0.8341, 0.0018], ["Ga", 0.0016, 0.0008, 0.0004], ["Ga", 0.1636, 0.3341, 0.9986], ["Ga", 0.3321, 0.664, 0.002], ["Ga", 0.333, 0.1699, 0.0001], ["Ga", 0.4972, 0.4992, 0.0018], ["Ga", 0.6666, 0.8326, 0.0004], ["Ga", 0.4996, 0.9989, 0.9975], ["Ga", 0.6631, 0.3352, 0.9987], ["Ga", 0.8315, 0.6676, 0.9993], ["Ga", 0.8332, 0.1673, 0.9999], ["N", 0.162, 0.663, 0.0132], ["N", 0.3367, 0.0037, 0.0127], ["N", 0.1653, 0.1676, 0.0128], ["N", 0.3295, 0.4974, 0.0138], ["N", 0.5004, 0.8343, 0.0131], ["N", 0.4984, 0.3325, 0.0138], ["N", 0.6663, 0.6667, 0.0132], ["N", 0.8356, 0.0016, 0.0131], ["N", 0.6646, 0.1672, 0.0116], ["N", 0.8301, 0.5016, 0.0128], ["N", 0.9989, 0.8328, 0.0131], ["N", 0.9967, 0.334, 0.0132], ["Ga", 0.1653, 0.6654, 0.053], ["Ga", 0.3351, 0.0014, 0.0526], ["Ga", 0.1666, 0.1672, 0.0526], ["Ga", 0.3322, 0.499, 0.0532], ["Ga", 0.5005, 0.8344, 0.0528], ["Ga", 0.5001, 0.3328, 0.0531], ["Ga", 0.667, 0.6668, 0.0529], ["Ga", 0.8341, 0.0007, 0.0528], ["Ga", 0.666, 0.1667, 0.052], ["Ga", 0.8328, 0.5002, 0.0526], ["Ga", 0.9994, 0.833, 0.053], ["Ga", 0.9998, 0.3335, 0.0527], ["N", 0.0, 0.5, 0.0661], ["N", 0.1667, 0.8333, 0.0661], ["N", 0.0, 0.0, 0.0661], ["N", 0.1667, 0.3333, 0.0661], ["N", 0.3333, 0.6667, 0.0661], ["N", 0.3333, 0.1667, 0.0661], ["N", 0.5, 0.5, 0.0661], ["N", 0.6667, 0.8333, 0.0661], ["N", 0.5, 0.0, 0.0661], ["N", 0.6667, 0.3333, 0.0661], ["N", 0.8333, 0.6667, 0.0661], ["N", 0.8333, 0.1667, 0.0661], ["Ga", 0.0, 0.5, 0.106], ["Ga", 0.1667, 0.8333, 0.106], ["Ga", 0.0, 0.0, 0.106], ["Ga", 0.1667, 0.3333, 0.106], ["Ga", 0.3333, 0.6667, 0.106], ["Ga", 0.3333, 0.1667, 0.106], ["Ga", 0.5, 0.5, 0.106], ["Ga", 0.6667, 0.8333, 0.106], ["Ga", 0.5, 0.0, 0.106], ["Ga", 0.6667, 0.3333, 0.106], ["Ga", 0.8333, 0.6667, 0.106], ["Ga", 0.8333, 0.1667, 0.106], ["N", 0.1667, 0.6667, 0.1191], ["N", 0.3333, 1.0, 0.1191], ["N", 0.1667, 0.1667, 0.1191], ["N", 0.3333, 0.5, 0.1191], ["N", 0.5, 0.8333, 0.1191], ["N", 0.5, 0.3333, 0.1191], ["N", 0.6667, 0.6667, 0.1191], ["N", 0.8333, 1.0, 0.1191], ["N", 0.6667, 0.1667, 0.1191], ["N", 0.8333, 0.5, 0.1191], ["N", 0.0, 0.8333, 0.1191], ["N", 1.0, 0.3333, 0.1191], ["Ga", 0.1667, 0.6667, 0.159], ["Ga", 0.3333, 1.0, 0.159], ["Ga", 0.1667, 0.1667, 0.159], ["Ga", 0.3333, 0.5, 0.159], ["Ga", 0.5, 0.8333, 0.159], ["Ga", 0.5, 0.3333, 0.159], ["Ga", 0.6667, 0.6667, 0.159], ["Ga", 0.8333, 1.0, 0.159], ["Ga", 0.6667, 0.1667, 0.159], ["Ga", 0.8333, 0.5, 0.159], ["Ga", 0.0, 0.8333, 0.159], ["Ga", 1.0, 0.3333, 0.159], ["N", 0.0, 0.5, 0.1721], ["N", 0.1667, 0.8333, 0.1721], ["N", 0.0, 0.0, 0.1721], ["N", 0.1667, 0.3333, 0.1721], ["N", 0.3333, 0.6667, 0.1721], ["N", 0.3333, 0.1667, 0.1721], ["N", 0.5, 0.5, 0.1721], ["N", 0.6667, 0.8333, 0.1721], ["N", 0.5, 0.0, 0.1721], ["N", 0.6667, 0.3333, 0.1721], ["N", 0.8333, 0.6667, 0.1721], ["N", 0.8333, 0.1667, 0.1721], ["Ga", 0.0, 0.5, 0.212], ["Ga", 0.1667, 0.8333, 0.212], ["Ga", 0.0, 0.0, 0.212], ["Ga", 0.1667, 0.3333, 0.212], ["Ga", 0.3333, 0.6667, 0.212], ["Ga", 0.3333, 0.1667, 0.212], ["Ga", 0.5, 0.5, 0.212], ["Ga", 0.6667, 0.8333, 0.212], ["Ga", 0.5, 0.0, 0.212], ["Ga", 0.6667, 0.3333, 0.212], ["Ga", 0.8333, 0.6667, 0.212], ["Ga", 0.8333, 0.1667, 0.212], ["N", 0.1667, 0.6667, 0.2251], ["N", 0.3333, 1.0, 0.2251], ["N", 0.1667, 0.1667, 0.2251], ["N", 0.3333, 0.5, 0.2251], ["N", 0.5, 0.8333, 0.2251], ["N", 0.5, 0.3333, 0.2251], ["N", 0.6667, 0.6667, 0.2251], ["N", 0.8333, 1.0, 0.2251], ["N", 0.6667, 0.1667, 0.2251], ["N", 0.8333, 0.5, 0.2251], ["N", 0.0, 0.8333, 0.2251], ["N", 1.0, 0.3333, 0.2251], ["H", 0.3333, 1.0, 0.2459], ["H", 0.1667, 0.1667, 0.2459], ["H", 0.3333, 0.5, 0.2459], ["H", 0.5, 0.8333, 0.2459], ["H", 0.6667, 0.6667, 0.2459], ["H", 0.6667, 0.1667, 0.2459], ["H", 0.8333, 0.5, 0.2459], ["H", 0.0, 0.8333, 0.2459], ["H", 1.0, 0.3333, 0.2459], ["O", 0.1784, 0.2652, 0.6638], ["O", 0.0933, 0.4918, 0.7088], ["O", 0.5924, 0.3443, 0.7605], ["O", 0.4048, 0.3925, 0.8406], ["O", 0.0991, 0.9881, 0.7035], ["Nb", 0.2461, 0.185, 0.8413], ["O", 0.5061, 0.9756, 0.9595], ["Ga", 0.1582, 0.2831, 0.9035], ["O", 0.4768, 0.9901, 0.6087], ["O", 0.577, 0.4888, 0.7146], ["O", 0.6479, 0.5067, 0.9199], ["O", 0.1117, 0.1068, 0.913], ["Ga", 0.1949, 0.0592, 0.9397], ["Nb", 0.4744, 0.3717, 0.9373], ["O", 0.755, 0.9498, 0.7028], ["O", 0.7932, 0.9473, 0.9193], ["O", 0.124, 0.9091, 0.7542], ["Ga", 0.8118, 0.9921, 0.6277], ["O", 0.0518, 0.1899, 0.7154], ["O", 0.9915, 0.0563, 0.7622], ["O", 0.6415, 0.302, 0.6099], ["O", 0.4366, 0.7159, 0.6921], ["Nb", 0.9352, 0.4247, 0.6839], ["O", 0.3465, 0.3769, 0.9141], ["O", 0.9188, 0.7026, 0.7137], ["O", 0.6591, 0.9804, 0.65], ["O", 0.1981, 0.8513, 0.9649], ["O", 0.3963, 0.1575, 0.828], ["O", 0.6167, 0.3236, 0.8708], ["O", 0.2272, 0.5617, 0.8733], ["Ga", 0.912, 0.0952, 0.6895], ["Nb", 0.8633, 0.8548, 0.938], ["Ga", 0.5099, 0.3402, 0.625], ["O", 0.9384, 0.2216, 0.8092], ["Ga", 0.4164, 0.1891, 0.675], ["O", 0.8713, 0.4818, 0.6526], ["O", 0.1087, 0.3669, 0.763], ["Ga", 0.1577, 0.8931, 0.6821], ["O", 0.9481, 0.4661, 0.9618], ["O", 0.0598, 0.5291, 0.6091], ["Nb", 0.058, 0.5522, 0.8896], ["O", 0.1623, 0.1765, 0.8091], ["Ga", 0.2025, 0.5079, 0.6289], ["O", 0.6665, 0.1066, 0.9151], ["Nb", 0.1268, 0.0759, 0.7374], ["O", 0.3209, 0.4459, 0.7094], ["Ga", 0.1448, 0.3753, 0.7254], ["O", 0.988, 0.0322, 0.608], ["O", 0.9465, 0.8136, 0.9098], ["Nb", 0.0576, 0.7321, 0.7405], ["Ga", 0.3332, 0.9636, 0.6333], ["O", 0.1374, 0.3311, 0.9624], ["Nb", 0.4504, 0.5243, 0.6821], ["O", 0.0414, 0.357, 0.9102], ["Ga", 0.7605, 0.5416, 0.7218], ["O", 0.0171, 0.9783, 0.9616], ["O", 0.5313, 0.5076, 0.6094], ["Ga", 0.6152, 0.8577, 0.6794], ["O", 0.1828, 0.298, 0.8636], ["O", 0.451, 0.0324, 0.8714], ["O", 0.1323, 0.6502, 0.7632], ["O", 0.1608, 0.3308, 0.6126], ["Ga", 0.2667, 0.7046, 0.685], ["O", 0.7008, 0.8536, 0.9636], ["O", 0.6837, 0.3193, 0.8155], ["O", 0.3667, 0.6527, 0.6105], ["Nb", 0.1434, 0.1584, 0.6361], ["Ga", 0.1107, 0.8906, 0.889], ["O", 0.9472, 0.4202, 0.8567], ["Ga", 0.6913, 0.0034, 0.9439], ["O", 0.8686, 0.4967, 0.907], ["O", 0.2454, 0.95, 0.9171], ["O", 0.913, 0.4474, 0.7961], ["O", 0.1366, 0.5778, 0.6587], ["O", 0.1828, 0.7736, 0.7097], ["Ga", 0.9894, 0.331, 0.9469], ["O", 0.7932, 0.1383, 0.61], ["O", 0.3457, 0.5138, 0.6526], ["Nb", 0.4846, 0.0505, 0.9097], ["O", 0.1938, 0.4976, 0.8141], ["Ga", 0.4632, 0.3155, 0.7336], ["O", 0.6829, 0.8217, 0.609], ["O", 0.471, 0.2052, 0.9195], ["O", 0.836, 0.6747, 0.9606], ["O", 0.7995, 0.409, 0.7078], ["Nb", 0.857, 0.3073, 0.8275], ["Ga", 0.0522, 0.2047, 0.7851], ["Nb", 0.7272, 0.4539, 0.7858], ["O", 0.474, 0.6413, 0.8392], ["O", 0.33, 0.2044, 0.6105], ["O", 0.33, 0.1899, 0.9623], ["O", 0.6086, 0.6938, 0.6618], ["Ga", 0.5333, 0.6633, 0.626], ["O", 0.3299, 0.6731, 0.9646], ["Ga", 0.094, 0.5014, 0.7842], ["O", 0.1569, 0.0199, 0.861], ["Nb", 0.2902, 0.7813, 0.9428], ["O", 0.8522, 0.5806, 0.7576], ["O", 0.2849, 0.2413, 0.7486], ["Nb", 0.9974, 0.6459, 0.6324], ["Nb", 0.5537, 0.1807, 0.8473], ["O", 0.4814, 0.3724, 0.6619], ["O", 0.4089, 0.1685, 0.7105], ["O", 0.4796, 0.4854, 0.9651], ["Ga", 0.8095, 0.5036, 0.9445], ["O", 0.6523, 0.3636, 0.9619], ["O", 0.875, 0.6555, 0.6085], ["Nb", 0.2926, 0.4988, 0.8451], ["O", 0.95, 0.0475, 0.6552], ["O", 0.3081, 0.8713, 0.6662], ["Ga", 0.5847, 0.557, 0.8373], ["O", 0.1773, 0.83, 0.612], ["O", 0.241, 0.0585, 0.6546], ["Ga", 0.6346, 0.1195, 0.6291], ["O", 0.4173, 0.8503, 0.9137], ["O", 0.5041, 0.139, 0.6499], ["O", 0.7269, 0.6089, 0.8602], ["O", 0.7044, 0.1422, 0.8419], ["O", 0.8338, 0.1648, 0.9616], ["O", 0.6619, 0.5545, 0.803], ["O", 0.0847, 0.7178, 0.8757], ["Ga", 0.7246, 0.5006, 0.8871], ["O", 0.8906, 0.2474, 0.6772], ["O", 0.1423, 0.6349, 0.9229], ["O", 0.0213, 0.7695, 0.6592]]}, "definitions": "The barrier for holes is the channel's valence edge less the insulator's, and that for electrons is the insulator's conduction edge less the channel's. By our own rule, the glass's valence edge passes over one filled level for every 20 anions, which in oxides usually puts it 0.2 to 0.7 eV under the highest, and with nitrogen can put it further. Its conduction edge passes over up to as many empty levels that are spread over fewer than ten atoms.", "run_times": ["r²SCAN and HSE06 on the channel's crystal (4 atoms): 11 s on 16 vCPUs (Intel Xeon).", "melt, quench and vibrations of the glass with PET-MAD, 6 runs (110 atoms): 2,118 to 2,703 s each on 4 vCPUs (AMD EPYC).", "r²SCAN relaxation of the glass in the DFT code, 6 runs (110 atoms): 186 to 774 s each on 16 vCPUs (AMD EPYC, Intel Xeon).", "levels of the glass in the DFT code, once with HSE06 and twice with dielectric-dependent PBE0, 6 runs (110 atoms): 382 to 676 s each on 16 vCPUs (AMD EPYC, Intel Xeon).", "melt and quench of the insulator on the channel with PET-MAD, 10 runs (293 atoms): 808 to 1,729 s each on 16 vCPUs (AMD EPYC, Intel Xeon).", "r²SCAN relaxation of the stack in the DFT code, 10 runs (383 atoms): 372 to 898 s each on 16 vCPUs (AMD EPYC, Intel Xeon)."]}